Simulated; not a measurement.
{"formula": "CoCO3", "space_group": "R-3c", "property": "the elastic constants, and the bulk, shear and Young's moduli", "method": {"name": "small strains, starting from the crystal as relaxed in LAK", "program": "VASP 6.6.1", "run_in": "LAK", "as_run": ["VASP strained the relaxed crystal, in LAK."], "by_quantity": ["bulk modulus: LAK, Hill's mean"], "in_general": "The cell is strained slightly along each independent direction, its atoms are relaxed, and the elastic constants are read from the stresses, in the ground state's own method and magnetic order. The moduli are Hill's means for a dense polycrystal at 0 K. They say how a perfect crystal gives at first, and nothing of when it yields or breaks. Our DFT code, VASP or ABINIT gives the forces and stresses, and our own scripts fit the constants to them. Outside our DFT code they also relax the atoms, and they correct VASP's stress for its cutoff."}, "notes": ["VASP strained the relaxed crystal, in LAK."], "values": {"bulk_modulus_in_GPa": 132, "shear_modulus_in_GPa": 55, "Young's_modulus_in_GPa": 146}, "structure": {"cell": {"a": 4.694, "c": 14.99}, "sites": [["Co", "6b", 0, 0, 0], ["C", "6a", 0, 0, 0.25], ["O", "18e", 0.2745, 0, 0.25]], "relaxed_in": "LAK", "starting_structure": "a measured one from the Crystallography Open Database"}, "notes_on_the_results": {"notes": ["Elastic constants in GPa (atoms relaxed under strains of about 1%, x along a and y in the plane of a and b): C₁₁ = 247, C₁₂ = 123, C₁₃ = 84.2, C₃₃ = 160, C₄₄ = 49.7, C₁₄ = 9.2.", "A polycrystal, by Hill's mean: bulk modulus 132 GPa, shear modulus 55.3 GPa, Young's modulus 146 GPa, Poisson's ratio 0.32."]}, "run_times": {"this_calculation": ["The learned potential PET-OMat, finite-difference Hessian to precondition DFT's relaxation, 5 runs (10 atoms): 8 to 9 s each on 4 vCPUs (Intel Xeon), summing to 43 s.", "VASP, LAK relaxation in a fixed cell for the elastic constants, 5 runs (10 atoms, 200 k-points, spin-polarised): from 3.7 min (2 steps) to 10 min (3 steps) on 16 vCPUs (AMD EPYC), summing to 38 min.", "Together these used 10 vCPU-hours."]}}